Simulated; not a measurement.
{"series": "Ions by the loss of SiH3 from Si(SiH3)Clₙ, in the gas", "what_changes": "the number of Cl ligands, n", "about": "These values are gathered from the members' own records, and the series may have further members that aren't given here. A pair of members is compared in the methods that have both. The methods disagree on it if two put it in opposite orders, each by more than any stated margin, and it's otherwise too close to tell if one is within that margin. Signs are counted likewise. A percentage is null where the mean size is within the margin. Agreement between methods doesn't show that they're right.", "quantities": [{"quantity": "the threshold at 0 K of dissociative attachment, with the electron on what is lost, in eV", "methods_and_checks": ["A threshold is the least energy that an electron has to bring for the parts at rest, with no barrier or resonance calculated, and a negative one means that the step gives out energy. Single points in PySCF, in a triple-zeta basis with diffuse functions (quadruple zeta for CCSD(T)), on ωB97X-D3(BJ) structures, with a shared spin–orbit shift and, unless the value is vertical, zero-point energy. A member may never have been made. Each ion has the lowest form that any start reached. Other isomers weren't searched for, and may lie lower. Thresholds of attachment aren't checked against measurements."], "members": [{"member": "e⁻ + Si(SiH3) → Si + SiH3⁻", "ωB97M-V": 1.09, "PBE0-D3(BJ)": 1.2, "r²SCAN-D4": 1.14, "B2GP-PLYP-D3(BJ)": 1.21, "CCSD(T)": 1.1}, {"member": "e⁻ + Si(SiH3)Cl → SiCl + SiH3⁻", "ωB97M-V": 1.03, "PBE0-D3(BJ)": 1.06, "r²SCAN-D4": 0.98, "B2GP-PLYP-D3(BJ)": 1.14, "CCSD(T)": 1.04}, {"member": "e⁻ + Si(SiH3)Cl2 → SiCl2 + SiH3⁻", "ωB97M-V": -0.04, "PBE0-D3(BJ)": 0.38, "r²SCAN-D4": 0.41, "B2GP-PLYP-D3(BJ)": 0.34, "CCSD(T)": 0.12}, {"member": "e⁻ + Si(SiH3)Cl3 → SiCl3 + SiH3⁻", "ωB97M-V": 1.91, "PBE0-D3(BJ)": 1.88, "r²SCAN-D4": 1.76, "B2GP-PLYP-D3(BJ)": 2.04, "CCSD(T)": 1.95}], "agreement": {"margin": 0.05, "all methods": {"on_each_member's_sign": {"agree": 3, "disagree": 0, "too_close_to_tell": 1}, "on_each_pair's_order": {"agree": 6, "disagree": 0}}, "PBE0-D3(BJ) against ωB97M-V": {"on_each_member's_sign": {"agree": 3, "disagree": 0, "too_close_to_tell": 1}, "on_each_pair's_order": {"agree": 6, "disagree": 0}, "mean_difference": 0.132, "mean_absolute_difference_as_percent_of_the_mean_size": 14.5, "mean_absolute_difference_in_changes_between_members_as_percent_of_their_mean_size": 24.2}, "r²SCAN-D4 against ωB97M-V": {"on_each_member's_sign": {"agree": 3, "disagree": 0, "too_close_to_tell": 1}, "on_each_pair's_order": {"agree": 6, "disagree": 0}, "mean_difference": 0.075, "mean_absolute_difference_as_percent_of_the_mean_size": 17.2, "mean_absolute_difference_in_changes_between_members_as_percent_of_their_mean_size": 32.1}, "B2GP-PLYP-D3(BJ) against ωB97M-V": {"on_each_member's_sign": {"agree": 3, "disagree": 0, "too_close_to_tell": 1}, "on_each_pair's_order": {"agree": 6, "disagree": 0}, "mean_difference": 0.185, "mean_absolute_difference_as_percent_of_the_mean_size": 18.2, "mean_absolute_difference_in_changes_between_members_as_percent_of_their_mean_size": 13.9}, "CCSD(T) against ωB97M-V": {"on_each_member's_sign": {"agree": 3, "disagree": 0, "too_close_to_tell": 1}, "on_each_pair's_order": {"agree": 6, "disagree": 0}, "mean_difference": 0.055, "mean_absolute_difference_as_percent_of_the_mean_size": 5.4, "mean_absolute_difference_in_changes_between_members_as_percent_of_their_mean_size": 8.1}}}, {"quantity": "the threshold at 0 K of dissociative ionisation, in eV", "methods_and_checks": ["A threshold is the least energy that an electron has to bring for the parts at rest, with no barrier or resonance calculated, and a negative one means that the step gives out energy. Single points in PySCF, in a triple-zeta basis with diffuse functions (quadruple zeta for CCSD(T)), on ωB97X-D3(BJ) structures, with a shared spin–orbit shift and, unless the value is vertical, zero-point energy. A member may never have been made. Each ion has the lowest form that any start reached. Other isomers weren't searched for, and may lie lower. The check that follows covers only the members that are marked as within it. On 16 measured thresholds of dissociative ionisation (of halomethanes, three hydrides and three carbonyls), ωB97M-V is off by a mean of 0.25 eV (2.1%), which passes the limit of 3% that was set beforehand, as do its trends."], "members": [{"member": "e⁻ + Si(SiH3) → Si⁺ + SiH3 + 2 e⁻", "ωB97M-V": 10.43, "PBE0-D3(BJ)": 10.71, "r²SCAN-D4": 10.7, "B2GP-PLYP-D3(BJ)": 10.46, "CCSD(T)": 10.59}, {"member": "e⁻ + Si(SiH3)Cl → SiCl⁺ + SiH3 + 2 e⁻", "ωB97M-V": 9.59, "PBE0-D3(BJ)": 9.82, "r²SCAN-D4": 9.73, "B2GP-PLYP-D3(BJ)": 9.66, "CCSD(T)": 9.72}, {"member": "e⁻ + Si(SiH3)Cl2 → SiCl2⁺ + SiH3 + 2 e⁻", "ωB97M-V": 11.03, "PBE0-D3(BJ)": 11.15, "r²SCAN-D4": 11.01, "B2GP-PLYP-D3(BJ)": 11.08, "CCSD(T)": 11.12}, {"member": "e⁻ + Si(SiH3)Cl3 → SiCl3⁺ + SiH3 + 2 e⁻", "ωB97M-V": 11.11, "PBE0-D3(BJ)": 11.15, "r²SCAN-D4": 11.01, "B2GP-PLYP-D3(BJ)": 11.12, "CCSD(T)": 11.16}], "agreement": {"margin": 0.05, "all methods": {"on_each_member's_sign": {"agree": 4, "disagree": 0}, "on_each_pair's_order": {"agree": 5, "disagree": 0, "too_close_to_tell": 1}}, "PBE0-D3(BJ) against ωB97M-V": {"on_each_member's_sign": {"agree": 4, "disagree": 0}, "on_each_pair's_order": {"agree": 5, "disagree": 0, "too_close_to_tell": 1}, "mean_difference": 0.168, "mean_absolute_difference_as_percent_of_the_mean_size": 1.6, "mean_absolute_difference_in_changes_between_members_as_percent_of_their_mean_size": 16.1}, "r²SCAN-D4 against ωB97M-V": {"on_each_member's_sign": {"agree": 4, "disagree": 0}, "on_each_pair's_order": {"agree": 5, "disagree": 0, "too_close_to_tell": 1}, "mean_difference": 0.0725, "mean_absolute_difference_as_percent_of_the_mean_size": 1.3, "mean_absolute_difference_in_changes_between_members_as_percent_of_their_mean_size": 24.6}, "B2GP-PLYP-D3(BJ) against ωB97M-V": {"on_each_member's_sign": {"agree": 4, "disagree": 0}, "on_each_pair's_order": {"agree": 5, "disagree": 0, "too_close_to_tell": 1}, "mean_difference": 0.04, "mean_absolute_difference_as_percent_of_the_mean_size": 0.4, "mean_absolute_difference_in_changes_between_members_as_percent_of_their_mean_size": 3.9}, "CCSD(T) against ωB97M-V": {"on_each_member's_sign": {"agree": 4, "disagree": 0}, "on_each_pair's_order": {"agree": 5, "disagree": 0, "too_close_to_tell": 1}, "mean_difference": 0.108, "mean_absolute_difference_as_percent_of_the_mean_size": 1.0, "mean_absolute_difference_in_changes_between_members_as_percent_of_their_mean_size": 7.2}}}, {"quantity": "the threshold at 0 K of dissociative attachment, with the electron on what remains, in eV", "methods_and_checks": ["A threshold is the least energy that an electron has to bring for the parts at rest, with no barrier or resonance calculated, and a negative one means that the step gives out energy. Single points in PySCF, in a triple-zeta basis with diffuse functions (quadruple zeta for CCSD(T)), on ωB97X-D3(BJ) structures, with a shared spin–orbit shift and, unless the value is vertical, zero-point energy. A member may never have been made. Each ion has the lowest form that any start reached. Other isomers weren't searched for, and may lie lower. Thresholds of attachment aren't checked against measurements."], "members": [{"member": "e⁻ + Si(SiH3) → Si⁻ + SiH3", "ωB97M-V": 1.26, "PBE0-D3(BJ)": 1.07, "r²SCAN-D4": 0.89, "B2GP-PLYP-D3(BJ)": 1.2, "CCSD(T)": 1.07}, {"member": "e⁻ + Si(SiH3)Cl → SiCl⁻ + SiH3", "ωB97M-V": 1.36, "PBE0-D3(BJ)": 1.07, "r²SCAN-D4": 0.88, "B2GP-PLYP-D3(BJ)": 1.22, "CCSD(T)": 1.19}, {"member": "e⁻ + Si(SiH3)Cl2 → SiCl2⁻ + SiH3", "ωB97M-V": 0.33, "PBE0-D3(BJ)": 0.4, "r²SCAN-D4": 0.34, "B2GP-PLYP-D3(BJ)": 0.41, "CCSD(T)": 0.33}, {"member": "e⁻ + Si(SiH3)Cl3 → SiCl3⁻ + SiH3", "ωB97M-V": 0.33, "PBE0-D3(BJ)": 0.41, "r²SCAN-D4": 0.34, "B2GP-PLYP-D3(BJ)": 0.44, "CCSD(T)": 0.41}], "agreement": {"margin": 0.05, "all methods": {"on_each_member's_sign": {"agree": 4, "disagree": 0}, "on_each_pair's_order": {"agree": 4, "disagree": 0, "too_close_to_tell": 2}}, "PBE0-D3(BJ) against ωB97M-V": {"on_each_member's_sign": {"agree": 4, "disagree": 0}, "on_each_pair's_order": {"agree": 4, "disagree": 0, "too_close_to_tell": 2}, "mean_difference": -0.0825, "mean_absolute_difference_as_percent_of_the_mean_size": 19.2, "mean_absolute_difference_in_changes_between_members_as_percent_of_their_mean_size": 34.1}, "r²SCAN-D4 against ωB97M-V": {"on_each_member's_sign": {"agree": 4, "disagree": 0}, "on_each_pair's_order": {"agree": 4, "disagree": 0, "too_close_to_tell": 2}, "mean_difference": -0.208, "mean_absolute_difference_as_percent_of_the_mean_size": 26.5, "mean_absolute_difference_in_changes_between_members_as_percent_of_their_mean_size": 46.0}, "B2GP-PLYP-D3(BJ) against ωB97M-V": {"on_each_member's_sign": {"agree": 4, "disagree": 0}, "on_each_pair's_order": {"agree": 4, "disagree": 0, "too_close_to_tell": 2}, "mean_difference": -0.0025, "mean_absolute_difference_as_percent_of_the_mean_size": 11.9, "mean_absolute_difference_in_changes_between_members_as_percent_of_their_mean_size": 22.1}, "CCSD(T) against ωB97M-V": {"on_each_member's_sign": {"agree": 4, "disagree": 0}, "on_each_pair's_order": {"agree": 5, "disagree": 0, "too_close_to_tell": 1}, "mean_difference": -0.07, "mean_absolute_difference_as_percent_of_the_mean_size": 13.4, "mean_absolute_difference_in_changes_between_members_as_percent_of_their_mean_size": 24.4}}}]}